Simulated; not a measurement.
{"formula": "La2Fe3Ni", "space_group": "R-3m", "property": "relaxed structure and formation energy", "method": {"name": "r²SCAN", "program": "dft", "known_error": "On magnetic metals in our tests, it missed measured formation enthalpies by 0.08 eV per atom and volumes by 2% on average. Its competing phases and elements may have used any of our builds. Put on one zero, their energies agreed within 0.13 meV per atom in nine of ten, but about one magnetic run in fifty ended in another state."}, "notes": ["A learned potential took the relaxation's first steps, and DFT finished it. No distortion of lower symmetry was looked for, except any that an order of spins or orbitals brings, so the crystal may be unstable against one.", "The hull is built from a list of measured and predicted phases of these elements, in the same method. Most of those were relaxed by a learned potential and then loosely by DFT, which in a few left the potential's cell as it was.", "In our tests the cohesive energies of 22 transition metals missed by 0.4 eV per atom on average, and a compound carries its elements' errors in proportion.", "The states at the Fermi level are averaged over about 0.1 eV.", "Our list of phases has no other structure of this formula, so none was compared.", "r²SCAN puts the magnetic metals Cr, Fe and Co too low in energy beside many of their compounds, so one that has been made can seem unstable, most of all where that element is among its competing phases. In our tests, the formation energies of CoSb, Co₂P, Zr₂Co, HfCo₂, FeGe, FeSi and Cr₃Si lay about 0.1 to 0.2 eV per atom above measured ones, but those of Pt's alloys with Cr or Fe (CrPt₃, FePt, FePt₃ and Fe₃Pt) lay about as far below.", "r²SCAN can give a metal moments that are too large, or that the real one lacks, and can choose the wrong order."], "values": {"formation_energy_eV_per_atom": 0.131, "energy_above_hull_meV_per_atom": 238, "cohesive_energy_eV_per_atom": 4.29, "band_gap_eV": 0.0, "states_at_fermi_level_per_eV_per_atom": 1.11, "unenhanced_sommerfeld_coefficient_mJ_per_K2_per_mol_of_atoms": 2.61, "density_g_per_cm3": 7.84, "volume_Å3_per_atom": 17.79, "magnetic_order": "antiferromagnetic", "kind_of_order_is_decided_in_this_method": true, "net_moment_μB_per_formula_unit": 0.0, "dimensions_of_bonding": 3, "is_polar": false, "nearest_neighbours_Å": {"Fe–Fe": 2.6, "Fe–Ni": 2.73, "La–Ni": 3.06}, "neighbours": {"La": "3 Ni at 3.06 Å, 9 Fe (6 at 3.10 and 3 at 3.24 Å) and 4 La (3 at 3.22 and 1 at 3.39 Å)", "Ni": "6 Fe at 2.73 Å and 6 La at 3.06 Å [icosahedron]", "Fe": "4 Fe at 2.60 Å, 2 Ni at 2.73 Å and 6 La (4 at 3.10 and 2 at 3.24 Å) [icosahedron]"}, "lowest_mixture_of_other_formulas": [{"formula": "La7Ni3", "space_group": "P6_3mc", "share_of_atoms": 0.476, "formation_energy_eV_per_atom": -0.2, "structure_is_from": "the Materials Project"}, {"formula": "Fe15Ni", "space_group": "Pm-3m", "share_of_atoms": 0.381, "formation_energy_eV_per_atom": -0.029, "structure_is_by_analogy": true}, {"formula": "Fe", "share_of_atoms": 0.143}], "energy_above_that_mixture_meV_per_atom": 238}, "structure": {"cell": {"a": 5.193, "c": 13.714}, "sites": [["La", "6c", 0, 0, 0.3763], ["Ni", "3a", 0, 0, 0], ["Fe", "9d", 0.5, 0, 0.5]], "relaxed_in": "r²SCAN", "before_relaxation": {"source": "a guess, made by putting other elements into a known structure and scaling its cell", "space_group": "R-3m", "cell": {"a": 5.201, "c": 12.968}, "sites": [["La", "6c", 0, 0, 0.377], ["Ni", "3a", 0, 0, 0], ["Fe", "9d", 0.5, 0, 0.5]]}}, "notes_on_the_results": {"notes": ["The formation energy is relative to double hcp La, ferromagnetic bcc Fe and ferromagnetic fcc Ni."]}, "run_times": {"relaxation_and_ground_state": ["The learned potential PET-OMat, first guess at the structure, which DFT may not use (6 atoms): 12 s on 4 vCPUs (AMD EPYC).", "r²SCAN single point (6 atoms, 108 k-points, spin-polarised): 17 s on 4 vCPUs (AMD EPYC).", "r²SCAN relaxation, 3 runs (spin-polarised): from 14 s (6 atoms, 432 k-points, 6 steps) to 24 s (6 atoms, 7×7×7 k-mesh, 7 steps) on 16 vCPUs (AMD EPYC), summing to 60 s.", "r²SCAN single point, 7 runs: from 8 s (6 atoms, 432 k-points, light settings) to 25 s (6 atoms, 432 k-points, spin-polarised, light settings) on 4 vCPUs (AMD EPYC), summing to 1.8 min.", "r²SCAN single point, 6 runs (12 atoms, spin-polarised): from 20 s to 72 s (both of those: 256 k-points, light settings) on 16 vCPUs (AMD EPYC), summing to 3.1 min.", "r²SCAN single point with band energies (12 atoms, 512 k-points, bands at 150 k-points, spin-polarised): 34 s on 16 vCPUs (AMD EPYC).", "Together these used 83 vCPU-minutes."]}}